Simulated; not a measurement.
{"formula": "LiGdS2", "space_group": "I4_1/amd", "property": "relaxed structure and formation energy", "method": {"name": "r²SCAN", "program": "dft", "known_error": "On compounds other than oxides and halides in our tests, it missed measured formation enthalpies by 0.06 eV per atom and volumes by 1.6% on average. Its competing phases and elements may have used any of our builds. Put on one zero, their energies agreed within 0.13 meV per atom in nine of ten, but about one magnetic run in fifty ended in another state."}, "notes": ["A learned potential took the relaxation's first steps, and DFT finished it. No distortion of lower symmetry was looked for, except any that an order of spins or orbitals brings, so the crystal may be unstable against one.", "The hull is built from a list of measured and predicted phases of these elements, in the same method. Most of those were relaxed by a learned potential and then loosely by DFT, which in a few left the potential's cell as it was.", "Its gap is called direct or indirect in the zone of the magnetic cell, which is twice as large as the crystal's primitive cell and folds its bands.", "The gap in r²SCAN is typically 20 to 30% too narrow, by our tests.", "r²SCAN can choose the wrong magnetic order, or give one to a crystal that really has none."], "structure": {"origin_choice": 2, "cell": {"a": 5.485, "c": 11.28}, "sites": [["Li", "4a", 0, 0.75, 0.125], ["Gd", "4b", 0, 0.25, 0.375], ["S", "8e", 0, 0.25, 0.1306]], "relaxed_in": "r²SCAN", "before_relaxation": {"source": "a guess, made by putting other elements into another crystal's structure, and relaxing or resizing it with learned potentials", "space_group": "I4_1/amd", "origin_choice": 2, "cell": {"a": 5.488, "c": 11.274}, "sites": [["Li", "4a", 0, 0.75, 0.125], ["Gd", "4b", 0, 0.25, 0.375], ["S", "8e", 0, 0.25, 0.1301]]}}, "values": {"formation_energy_eV_per_atom": -2.068, "energy_above_hull_meV_per_atom": 0, "cohesive_energy_eV_per_atom": 4.95, "band_gap_eV": 2.46, "gap_is_direct": true, "least_direct_gap_eV": 2.46, "density_g_per_cm3": 4.47, "volume_Å3_per_atom": 21.21, "magnetic_order": "antiferromagnetic", "kind_of_order_is_decided_in_this_method": true, "net_moment_μB_per_formula_unit": 0.0, "dimensions_of_bonding": 3, "is_polar": false, "nearest_neighbours_Å": {"Gd–S": 2.74, "Li–S": 2.74}, "neighbours": {"Li": "6 S (4 at 2.74 and 2 at 2.88 Å) [LiS₆ octahedron]", "Gd": "6 S (4 at 2.74 and 2 at 2.76 Å) [GdS₆ octahedron]", "S": "3 Gd (2 at 2.74 and 1 at 2.76 Å) and 3 Li (2 at 2.74 and 1 at 2.88 Å)"}, "shortest_distances_of_other_pairs_Å": {"Li–Gd": 3.88, "Li–Li": 3.93, "Gd–Gd": 3.93}, "lowest_mixture_of_other_formulas": [{"formula": "Gd2S3", "space_group": "Pnma", "share_of_atoms": 0.625, "formation_energy_eV_per_atom": -2.356, "structure_is_from": "the Materials Project"}, {"formula": "Li2S", "space_group": "Fm-3m", "share_of_atoms": 0.375, "formation_energy_eV_per_atom": -1.511, "structure_is_from": "the Materials Project"}], "energy_above_that_mixture_meV_per_atom": -29}, "notes_on_the_results": {"notes": ["Through its 6 S, Li shares edges with 4 Li and 8 Gd, and corners with 4 Li (Li–S–Li 177°) and 2 Gd. Through its 6 S, Gd shares edges with 8 Li and 4 Gd, and corners with 2 Li and 4 Gd (Gd–S–Gd 177°).", "The formation energy is relative to bcc Li, ferromagnetic hcp Gd and orthorhombic S₈.", "Another structure of this formula, one from the Materials Project in space group R-3m, lies 3 meV per atom below the crystal, which counts as a tie, and its volume is about 2% smaller.", "The relaxed crystal is itself among the listed phases, one built by analogy with a form of LiSmS₂."]}, "run_times": {"relaxation_and_ground_state": ["The learned potential PET-OMat, first guess at the structure, which DFT may not use (8 atoms): 9 s on 4 vCPUs (AMD EPYC).", "r²SCAN single point, 11 runs (spin-polarised): from 10 s (8 atoms, 75 k-points, light settings) to 20 s (16 atoms, 32 k-points, light settings) on 4 vCPUs (Intel Xeon), summing to 2.6 min.", "r²SCAN single point (16 atoms, 128 k-points, spin-polarised): 9 s on 16 vCPUs (AMD EPYC).", "r²SCAN relaxation (8 atoms, 75 k-points, spin-polarised, 6 steps): 20 s on 4 vCPUs (Intel Xeon).", "r²SCAN single point with band energies, 2 runs (16 atoms, 128 k-points, spin-polarised): 30 s (bands at 10 k-points) and 65 s (bands at 84 k-points) on 16 vCPUs (Intel Xeon).", "Together these used 40 vCPU-minutes."]}}